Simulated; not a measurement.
{"formula": "RbLiSbCl6", "space_group": "P312", "property": "Bader charges", "method": {"name": "r²SCAN+rVV10, with Bader's analysis of the density", "program": "our DFT code", "known_error": "In our tests on over 100 crystals, our DFT code's and VASP's mean charges of an element differed by 0.01 e in the median, and by about 0.3 e at most, in perchlorates, where our DFT code's match a calculation with all the electrons."}, "notes": ["A Bader charge is not an oxidation state: in a salt it's usually smaller, and in an alloy it also counts how the atoms share the space.", "Our own script averages the atoms' charges, and gives any maximum of the density on a bond between two like atoms of a non-metal or metalloid to those atoms.", "The values leave out spin–orbit coupling.", "The remaining notes are on the crystal's structure and ground state.", "r²SCAN+rVV10 can choose the wrong magnetic order, or give one to a crystal that really has none."], "caution": "The crystal's structure or ground state is in some doubt; see the notes after the results.", "structure": {"cell": {"a": 6.543, "c": 7.237}, "sites": [["Rb", "1a", 0, 0, 0], ["Li", "1d", "1/3", "2/3", 0.5], ["Sb", "1f", "2/3", "1/3", 0.5], ["Cl", "6l", 0.369, 0.0027, 0.7007]], "relaxed_in": "r²SCAN+rVV10", "starting_structure": "a calculated one from the Alexandria database"}, "values": {"mean_charges_e": {"Rb": 0.89, "Li": 0.91, "Sb": 1.97, "Cl": -0.63}, "mean_basin_volumes_Å3": {"Rb": 28.7, "Li": 3.6, "Sb": 15.3, "Cl": 33.3}}, "ground_state": {"method": "r²SCAN+rVV10", "program": "our DFT code", "energy_above_hull_meV_per_atom": 79, "magnetic_order": "antiferromagnetic", "kind_of_order_is_decided_in_this_method": false}, "notes_on_the_results": {"notes": ["The basins leave out 8% of the cell, where the density is under 0.001 electrons per bohr³.", "The remaining notes are on the crystal's structure and ground state.", "The magnetic order is undecided, since the lowest states are too close to rank with confidence.", "The gap depends on the order: in r²SCAN+rVV10 and on the same k-points, another state, with a net moment of 1.0 μB per formula unit, has a gap that is 0.13 eV narrower.", "In r²SCAN+rVV10, a gap as narrow as this crystal's is often half the real one, or less.", "By the formula's charges, its Sb has a partly filled s shell, so in the real crystal those ions may split into two valences, and have no moments. In our tests the lowest forms of BaBiO₃, SrBiO₃ and BiO₂ had two Bi sites and no moments."]}, "run_times": {"this_property": ["Our DFT code, r²SCAN+rVV10 single point with Bader charges (18 atoms, 96 k-points, spin-polarised): 40 s on 16 vCPUs (Intel Xeon)."]}}